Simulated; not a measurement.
{"formula": "Cu2GaAlSe2S2", "space_group": "C2", "property": "lattice thermal conductivity", "of": {"temperature_K": 600}, "method": {"name": "the phonons' Boltzmann equation with three-phonon, four-phonon and isotope scattering, and wave-like tunnelling between branches, on forces from r²SCAN", "program": "The DFT code, phono3py 4.13 and FourPhonon 1.3, with our own scripts for the force constants", "known_error": "In our test of r²SCAN near 300 K on 7 crystals with such strongly damped phonons, it was typically a factor of 1.4 from the measured value, and mostly too low."}, "notes": ["Ga and Al are ordered here on sites with like surroundings, over which a real sample may mix them at random. The conductivity is the ordered model's. Scattering by disorder is left out, so the disordered alloy's may be several times lower, above all where it mixes unlike masses.", "The conductivity is a mean over directions, for the perfect lattice as it is at 0 K, whether or not that survives to this temperature.", "The force constants were fitted to the forces in 178 randomly displaced supercells, with Born charges found by perturbation theory with r²SCAN.", "The strongest bonds set the cubic forces' share, which says little of a loosely held atom.", "The carriers' medians are weighted by the heat that each mode carries, and that of the free path needn't be the product of the other two. These medians follow whichever modes still carry the heat, so more scattering can raise them.", "Branches are counted from the lowest at each wavevector.", "The phonons' mesh has 1,386 wavevectors, and a listed mode's share of the heat is that of all its equivalent wavevectors together. The modes nearest Γ also stand for the longer waves that the mesh misses, so their shares, and those of the lowest frequencies, depend on the mesh. The four-phonon rates are sampled at random, so the lifetime and share of a mode that is scattered mostly that way can be far off.", "Tunnelling between branches is in the conductivity, and is left out of the shares of the heat and of the medians.", "The grains' walls are taken to scatter every phonon. The values by axis within one grain have the bulk crystal's tunnelling.", "An element's sites are numbered in the order in which the structure lists them.", "Wavevectors q are in the reciprocal axes of the conventional cell.", "The remaining notes are on the crystal's structure and ground state.", "r²SCAN puts Cu's and Ag's filled d levels too high, so such a compound's gap is typically 0.6 to 1.1 eV too narrow, and can close."], "caution": "Some of these results are doubtful; see the notes after them.", "structure": {"cell": {"a": 7.705, "b": 10.788, "c": 5.462, "beta": 135.1}, "sites": [["Cu", "2a", 0, 0, 0], ["Cu", "2b", 0, 0.2795, 0.5], ["Ga", "2a", 0, 0.5131, 0], ["Al", "2b", 0, 0.7711, 0.5], ["Se", "4c", 0.2442, 0.1417, 0.9971], ["S", "4c", 0.249, 0.8897, 0.5072]], "relaxed_in": "r²SCAN", "starting_structure": "a calculated one from the Materials Project"}, "values": {"conductivity_W_per_m_K": 2.9, "conductivity_by_axis_W_per_m_K": {"a": 2.8, "b": 2.9, "c": 3.0}, "principal_conductivities_W_per_m_K": [2.7, 2.9, 3.1], "isotopically_pure_conductivity_W_per_m_K": 2.9, "conductivity_in_100_nm_grains_W_per_m_K": 1.6, "conductivity_by_axis_within_one_100_nm_grain_W_per_m_K": {"a": 1.6, "b": 1.5, "c": 1.7}, "frequency_below_which_heat_is_carried_in_100_nm_grains_cm-1": {"50%": 43, "90%": 81}, "percent_of_heat_by_the_lowest_three_branches_in_100_nm_grains": 88, "lattice_thermal_diffusivity_mm2_per_s": 1.4, "isochoric_heat_capacity_MJ_per_m3_K": 2.02, "heat_carriers": {"median_free_path_nm": 75, "median_speed_km_per_s": 2.6, "median_lifetime_ps": 23, "percent_of_heat_capacity_that_carries_half_the_heat": 0.25}, "frequency_below_which_heat_is_carried_cm-1": {"50%": 33, "90%": 60}, "percent_of_heat_by_frequency_cm-1": {"0 to 20": 17, "20 to 30": 27, "30 to 40": 18, "40 to 50": 18, "50 to 60": 10, "60 to 70": 3, "70 to 80": 1, "80 to 90": 1, "over 90": 5}, "percent_of_heat_by_branch": {"1": 42, "2": 33, "3": 19, "4": 1, "5": 1, "6": 1, "7 to 24": 4}, "modes_that_carry_the_most_heat": [{"branch": 3, "at": "q = (0, 1/7, 0)", "equivalent_wavevectors": 2, "frequency_cm-1": 21, "speed_km_per_s": 4.8, "lifetime_ps": 110, "percent_of_heat": 4.6}, {"branch": 1, "at": "q = (0, 1/7, 0)", "equivalent_wavevectors": 2, "frequency_cm-1": 12, "speed_km_per_s": 2.8, "lifetime_ps": 210, "percent_of_heat": 3.0}, {"branch": 1, "at": "q = (1/9, 1/7, −1/9)", "equivalent_wavevectors": 4, "frequency_cm-1": 18, "speed_km_per_s": 2.6, "lifetime_ps": 89, "percent_of_heat": 3.0}, {"branch": 1, "at": "q = (1/9, 1/7, −2/99)", "equivalent_wavevectors": 4, "frequency_cm-1": 16, "speed_km_per_s": 2.4, "lifetime_ps": 120, "percent_of_heat": 2.7}, {"branch": 2, "at": "q = (0, 1/7, 1/11)", "equivalent_wavevectors": 4, "frequency_cm-1": 24, "speed_km_per_s": 2.8, "lifetime_ps": 67, "percent_of_heat": 2.4}, {"branch": 1, "at": "q = (1/9, 0, −2/99)", "equivalent_wavevectors": 2, "frequency_cm-1": 16, "speed_km_per_s": 3.2, "lifetime_ps": 88, "percent_of_heat": 2.4}, {"branch": 2, "at": "q = (1/9, 0, −2/99)", "equivalent_wavevectors": 2, "frequency_cm-1": 18, "speed_km_per_s": 2.9, "lifetime_ps": 110, "percent_of_heat": 2.4}, {"branch": 3, "at": "q = (1/9, 0, −2/99)", "equivalent_wavevectors": 2, "frequency_cm-1": 28, "speed_km_per_s": 4.8, "lifetime_ps": 39, "percent_of_heat": 2.3}], "heat_capacity_weighted_anharmonic_linewidth_percent_of_frequency": 6.2, "cubic_forces_at_classical_thermal_displacements_percent_of_harmonic": 29, "four_phonon_percent_of_heat_carrying_phonons_scattering": 22, "tunnelling_percent_of_conductivity": 6}, "ground_state": {"method": "r²SCAN", "program": "dft", "energy_above_hull_meV_per_atom": 30, "magnetic_order": "none"}, "notes_on_the_results": {"notes": ["The direction of the lowest principal value lies 19° from a.", "The conductivity would be 28% higher without four-phonon scattering, and unchanged in the relaxation-time approximation.", "Our own correction for the longest sound waves, which phono3py's mesh samples poorly, gives 16% of the conductivity.", "Tunnelling isn't calculated again for the mean values without four-phonon scattering, with one isotope of each element and in grains, but is held at 0.17 W/(m K).", "By the fitted force constants, the lowest optical mode at Γ is 67 cm⁻¹, with 66% of its kinetic energy on Cu (35% on Cu2 and 30% on Cu1) and 18% on Se; and the lowest mode of the waves that double the cell, at q = (1, 0, 1/2), is 57 cm⁻¹, moving the atoms mostly along a, with 42% of its kinetic energy on Cu (37% on Cu1), 42% on Se and 14% on Ga.", "At 600 K its phonons are strongly damped. Heat then also shifts their frequencies, which is left out, and can change the value by a third or more.", "A separate calculation of its harmonic spectrum, by frozen waves, found no imaginary mode at its own wavevectors."]}, "run_times": {"this_property": ["Drawing of randomly displaced supercells: 2 s on 4 vCPUs (AMD EPYC).", "r²SCAN single point, 78 runs: from 10 s (40 atoms, 9 k-points) to 24 s (40 atoms, 24 k-points) on 16 vCPUs (AMD EPYC), summing to 18 min.", "r²SCAN single point, 104 runs: from 16 s (24 atoms, 12 k-points) to 39 s (40 atoms, 2×2×2 k-mesh) on 4 vCPUs (AMD EPYC), summing to 46 min.", "r²SCAN DFPT permittivity and Born charges with their ground state (8 atoms, 128 k-points, further k-points of its own for the field's response): 56 s on 16 vCPUs (AMD EPYC).", "phono3py and FourPhonon, phonon Boltzmann transport with three-phonon scattering and randomly sampled four-phonon processes, after a fit of force constants to given forces (8 atoms, 1,386 three-phonon q-points): 6.7 min on 16 vCPUs (AMD EPYC).", "Together these used 9.9 vCPU-hours."]}}